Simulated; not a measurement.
{"formula": "CaSiN2", "space_group": "Pbca", "property": "point defect", "of": {"defect": "interstitial H"}, "method": {"name": "HSE06 supercell at one k-point, with the atoms held where r²SCAN left them after a search in PBEsol, and corrected for its size", "program": "VASP 6.6.1, with our DFT code for the band gap and the permittivities, and pydefect 0.10.1 for the correction", "known_error": "Hydrogen's levels were 0.09 eV from measured ones on average in eight semiconductors, though in wide gaps it came out deep where a shallow state is also seen."}, "notes": ["Charges from +1 to −1 were calculated, in a supercell of 128 atoms whose images lie 10.2 Å apart. There, at one mean-value k-point, away from Γ, VASP relaxed eleven defect structures with PBEsol, and then, with r²SCAN, the best at each charge that the defect held. A relaxation stops, often at its first step in the second functional, once it is predicted to gain under 4 meV more in the first or 8 meV in the second, and that gain is counted. One that runs out of steps may have up to 50 meV left. The size correction (after Kumagai and Oba) uses a static permittivity of 10.9 to 17.4 by axis.", "Only its likeliest places were calculated, so a lower one may have been missed. Only the nearest neighbours are listed, so longer bonds may be left out.", "The remaining notes are on the crystal's structure and ground state.", "A real form can lie above another if it is made at high pressure or temperature. DFT can also misrank two forms, as r²SCAN puts rutile above anatase, and hcp Co above bcc.", "The gap in r²SCAN is typically 20 to 30% too narrow, by our tests."], "caution": "Some of these results are doubtful; see the notes after them.", "values": {"host_band_gap_eV": 4.75, "stable_charges": [1, -1], "transition_levels": [{"charges": "+1/-1", "above_valence_band_eV": 2.82, "below_conduction_band_eV": 1.93}]}, "structure": {"cell": {"a": 5.121, "b": 10.196, "c": 14.788}, "sites": [["Ca", "8c", 0.1521, 0.2257, 0.1875], ["Ca", "8c", 0.241, 0.509, 0.5651], ["Si", "8c", 0.1837, 0.23, 0.4373], ["Si", "8c", 0.2272, 0.5163, 0.812], ["N", "8c", 0.0949, 0.5232, 0.2156], ["N", "8c", 0.1486, 0.7231, 0.0354], ["N", "8c", 0.1953, 0.5732, 0.4091], ["N", "8c", 0.2234, 0.1799, 0.8382]], "relaxed_in": "r²SCAN", "starting_structure": "a measured one from the Crystallography Open Database"}, "ground_state": {"method": "r²SCAN", "program": "our DFT code", "energy_above_hull_meV_per_atom": 14, "magnetic_order": "none"}, "notes_on_the_results": {"notes": ["VASP then ran HSE06 on four of the defect's structures and on the perfect cell, with the atoms held. Those are the states that were stable in r²SCAN or might become so, and the hybrid hasn't tested any other charge. The valence-band top is the perfect cell's highest level, moved by r²SCAN's step from its k-point to the true top, and the gap of 4.7 eV is HSE06's by our DFT code.", "As the Fermi level rises through the gap, the defect's charge goes from +1 to −1. (+1/−1) lies 2.82 eV above the valence-band top and 1.93 eV below the conduction-band bottom. It takes more than one electron at once (negative U), and there the charge 0 lies 1.32 eV higher.", "Counting from the valence-band top, the study from r²SCAN's energies, in the same gap, has (+1/−1) at 2.80 eV.", "At a charge of +1, it has 1 N at 1.04 Å. At a charge of −1, it has 3 Ca at 1.92 to 2.35 Å and 1 N at 2.32 Å.", "HSE06 often makes so wide a gap too narrow, by a few tenths of an eV or, in the widest, by over 2 eV, so levels may lie further from one edge or both than is given, and one just inside the true gap may be missed.", "The remaining notes are on the crystal's structure and ground state.", "The crystal lies 14 meV per atom above another structure of this formula, one from our own calculations in space group P2_12_12_1."]}, "run_times": {"this_property": ["Our DFT code, r²SCAN single point (64 atoms, 16 k-points): 15 s on 16 vCPUs (AMD EPYC).", "Our DFT code, HSE06 single point with band energies (64 atoms, 8 k-points, bands at 1 k-point): 3.4 min on 32 vCPUs (AMD EPYC).", "Our DFT code, r²SCAN single point with band energies (64 atoms, 30 k-points, bands at 4 k-points): 25 s on 16 vCPUs (AMD EPYC).", "Our DFT code, r²SCAN DFPT Γ-point phonons, permittivity and Born charges with their ground state (64 atoms, 16 k-points, further k-points of its own for the field's response): 5.7 min on 16 vCPUs (AMD EPYC).", "pydefect, finite-size charge corrections, 18 runs: 3 to 9 s each on 4 vCPUs (AMD EPYC), summing to 67 s.", "Its runs, timed or not, include those on the perfect crystal, and the semilocal search for the defect's structures."]}}